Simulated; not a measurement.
{"formula": "MgVRhIr", "space_group": "P4mm", "property": "surface energy and work function", "of": {"face": "(1 0 0)", "terminations": ["RhIr, with MgV at 1.46 Å beneath it as cut", "MgV, with RhIr at 1.46 Å beneath it as cut"]}, "method": {"name": "r²SCAN on a slab", "program": "dft", "known_error": "In our r²SCAN tests on four faces of Fe and Ni, work functions were 0.25 to 1.0 eV too low, and Fe's mean surface energy matched measurement; other magnets' are untested."}, "notes": ["The surface stress is rough: in our test on one face of a metal, it went from 0.8 to 1.9 N/m with the mesh and the thickness.", "The moments are sizes, for each element's outermost atoms, however deep those lie. Each is within a sphere whose radius is about 0.4 of its atom's shortest bond, so a change in that bond at the face changes the value by that alone.", "The cut breaks 10.2 Mg–Ir (2.76 Å), 10.2 Mg–Rh (2.73 Å), 10.2 V–Ir (2.58 Å), 10.2 V–Rh (2.59 Å), 5.1 Ir–Ir (2.92 Å), 5.1 Mg–Mg (2.92 Å), 5.1 Rh–Rh (2.92 Å) and 5.1 V–V (2.92 Å) bonds per nm², for the two new faces together.", "The slab's two sides differ, so its energy and stress are their means, and any pair of numbers is in the order of the terminations.", "The slab is bare and stoichiometric. A learned potential (PET-OMat) chose its cut and starting positions, from which r²SCAN relaxed it, with its middle held. A reconstruction may have been missed, and no other thickness was tried.", "The values leave out spin–orbit coupling.", "The remaining notes are on the crystal's structure and ground state.", "r²SCAN can give a metal moments that are too large, or that the real one lacks, and can choose the wrong order."], "caution": "Some of these results are doubtful; see the notes after them.", "values": {"mean_surface_energy_J_per_m2": 2.37, "work_function_eV": [4.21, 3.21], "mean_tensile_surface_stress_averaged_over_directions_N_per_m": -0.2, "outer_atoms_move_out_from_slab_middle_A": [{"Rh": -0.13, "Ir": -0.16}, {"Mg": 0.08, "V": -0.54}], "moment_within_spheres_of_topmost_atoms_μB": [{"V": 0.01}, {"V": 0.82}], "their_moment_within_spheres_in_the_crystal_μB": [{"V": 0.78}, {"V": 0.78}]}, "structure": {"cell": {"a": 2.915, "c": 6.735}, "sites": [["Mg", "1a", 0, 0, 0], ["V", "1a", 0, 0, 0.4986], ["Rh", "1b", 0.5, 0.5, 0.2663], ["Ir", "1b", 0.5, 0.5, 0.7283]], "relaxed_in": "r²SCAN", "starting_structure": "a calculated one from the Alexandria database", "slab": {"atoms": 16, "thickness_A": 11.7, "surface_cell": {"a": 2.92, "b": 6.74, "gamma": 90.0}}}, "ground_state": {"method": "r²SCAN", "program": "dft", "energy_above_hull_meV_per_atom": 35, "magnetic_order": "ferromagnetic", "kind_of_order_is_decided_in_this_method": false}, "notes_on_the_results": {"notes": ["Those differ slightly, which adds to the error of any difference between the runs, and can by itself fail a check.", "The final run leaves forces of up to 0.65 eV/Å, so the slab isn't fully relaxed.", "The final run lies 0.02 J/m² below the end of the relaxation, so it may be in another state of its spins or orbitals, in which the atoms weren't relaxed.", "The slab was started in the crystal's magnetic order, and no other was tried, but the spins of some V atoms near a face turned over.", "Another cut of this face gives 2.29 J/m².", "The remaining notes are on the crystal's structure and ground state.", "The magnetic order is undecided, since the lowest states are too close to rank with confidence."]}, "run_times": {"this_property": ["The learned potential PET-OMat, first guess at the structure, which DFT may not use (4 atoms): 10 s on 4 vCPUs (Intel Xeon).", "The learned potential PET-OMat, screening and relaxations of candidate slabs, 3 runs (at most 96 atoms): from 31 s (1 face) to 2.8 min (14 faces) on 16 vCPUs, summing to 4.0 min.", "r²SCAN relaxation in a fixed cell, 6 runs (spin-polarised, cell with vacuum): from 22 s (8 atoms, 169 k-points, 4 steps) to 4.4 min (32 atoms, 39 k-points, 6 steps) on 16 vCPUs, summing to 9.1 min.", "r²SCAN single point, 4 runs (spin-polarised): from 47 s (4 atoms, 3,610 k-points) to 2.3 min (4 atoms, 3,800 k-points) on 4 vCPUs (Intel Xeon), summing to 5.1 min.", "r²SCAN single point, 8 runs (spin-polarised): from 24 s (8 atoms, 1,900 k-points) to 2.8 min (32 atoms, 76 k-points, cell with vacuum) on 16 vCPUs (AMD EPYC), summing to 9.4 min.", "r²SCAN relaxation in a fixed cell, 2 runs (16 atoms, 78 k-points, spin-polarised, cell with vacuum, 4 steps): 5.4 to 6.0 min each on 16 vCPUs (AMD EPYC).", "Together these used 9.4 vCPU-hours.", "These runs were for 6 cuts of its faces together."]}}